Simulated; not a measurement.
{"formula": "Ca5In", "space_group": "C2/m", "property": "magnetic ground state among collinear orders", "method": {"name": "r²SCAN", "program": "dft", "known_error": "On metals with no moment on V to Ni or in an f shell in our tests, it told rightly whether a magnet has a net moment or is an antiferromagnet in 4 of 7, gave moments to 7 of 18 that have no magnetic order, and made weak magnets' moments several times too large. Its competing phases and elements may have used any of our builds. Put on one zero, their energies agreed within 0.13 meV per atom in nine of ten, but about one magnetic run in fifty ended in another state."}, "notes": ["The moments are spins alone, and a site's is that within a sphere whose radius is about 0.4 of its atom's shortest bond.", "A label such as Ca1 counts that element's sites, in the structure's order."], "caution": "Some of these results are doubtful; see the notes after them.", "values": {"magnetic_order": "antiferromagnetic", "kind_of_order_is_decided_in_this_method": false, "net_moment_μB_per_formula_unit": 0.0}, "structure": {"cell": {"a": 13.344, "b": 4, "c": 9.243, "beta": 112.3}, "sites": [["Ca", "2a", 0, 0, 0], ["Ca", "4i", 0.3328, 0, 0.2109], ["Ca", "4i", 0.3627, 0, 0.6348], ["In", "2c", 0, 0, 0.5]], "relaxed_in": "r²SCAN", "starting_structure": "a calculated one from the Alexandria database"}, "ground_state": {"method": "r²SCAN", "program": "dft", "energy_above_hull_meV_per_atom": 68}, "notes_on_the_results": {"notes": ["Its moments are too faint for the states to be ranked, so the kind of order isn't decided.", "Another structure of this formula, one from Alexandria in space group P4/mmm, lies 9 meV per atom below the crystal.", "Spins are parallel out to 4.00 Å, and opposed in all of the Ca3–Ca3 pairs at 5.16 Å and in none of the Ca1–Ca3 pairs at 6.03 Å. Only some starts reach its moments, and DFT often gives such a metal moments that the real one lacks, so this one's may not be real.", "This is the lowest state found from 14 collinear starts. With the two compared states relaxed and with the full k-points, this state lies 19.2 meV per magnetic atom below the state without moments. The atoms that count as magnetic here are 3/5 of the Ca.", "A start with parallel spins that is relaxed from this order's structure ends 11.4 meV per magnetic atom above it. So the larger difference holds a change of structure, and isn't only a coupling of the spins."]}}